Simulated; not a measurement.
{"formula": "La2GaAl2", "space_group": "C2/m", "property": "plasma frequency and Fermi velocity", "method": {"name": "r²SCAN", "program": "The DFT code and BoltzTraP2 26.3.1", "known_error": "In our tests on 28 metals, its plasma frequencies missed the measured ones by 13% in the median and were mostly too high, most of all in the magnets Fe and FeSn, at 1.7 and 2.6 times the measured."}, "notes": ["BoltzTraP2 interpolated the bands from 4991 irreducible k-points. The sums over the Fermi surface are at 300 K, without spin–orbit coupling. The plasma frequency is Drude's, unscreened. All electrons are taken to have one mean free path λ, which isn't calculated. Correlations that make electrons heavier are left out."], "values": {"plasma_frequency_eV": 2.38, "rms_fermi_velocity_1e5_m_per_s": 3.08, "resistivity_times_mean_free_path_1e-16_ohm_m2": 28.6, "lowest_plasma_frequency_eV": 2.18, "highest_plasma_frequency_eV": 2.6, "resistivity_times_mean_free_path_along_best_axis_1e-16_ohm_m2": 23.7, "resistivity_times_mean_free_path_along_worst_axis_1e-16_ohm_m2": 33.8}, "structure": {"cell": {"a": 11.75, "b": 4.384, "c": 11.503, "beta": 117.31}, "sites": [["La", "4i", 0.1165, 0, 0.4076], ["La", "4i", 0.2866, 0, 0.8534], ["Ga", "4i", 0.4418, 0, 0.1877], ["Al", "4i", 0.033, 0, 0.9093], ["Al", "4i", 0.392, 0, 0.384]], "relaxed_in": "r²SCAN", "starting_structure": "a calculated one from the Alexandria database"}, "ground_state": {"method": "r²SCAN", "program": "dft", "energy_above_hull_meV_per_atom": 46, "magnetic_order": "none"}, "notes_on_the_results": {"notes": ["The plasma frequency is 2.60 eV at 7° from [10−1], 2.34 along b and 2.18 at 5° from [101], with a root mean square of 2.38. On their own k-mesh, these sums have 0.60 states per eV and atom at the Fermi level.", "The resistivity times λ is 23.7 × 10⁻¹⁶ Ω m² at 3° from [10−1], 30.4 along b and 33.8 at 2° from [101], with a harmonic mean of 28.6."]}, "run_times": {"this_property": ["r²SCAN single point with band energies, 11 runs (10 atoms, 200 k-points): from 14 s (bands at 112 k-points) to 80 s (bands at 1,713 k-points) on 16 vCPUs (AMD EPYC), summing to 6.4 min.", "BoltzTraP2, band interpolation and Boltzmann transport, 4 runs (10 atoms): from 3 s (6 bands, 112 irreducible k-points) to 13 s (7 bands, 1,713 irreducible k-points) on 4 vCPUs (AMD EPYC), summing to 24 s.", "BoltzTraP2, band interpolation and Boltzmann transport (10 atoms, 7 bands, 4,991 irreducible k-points): 3.4 min on 32 vCPUs (AMD EPYC).", "Together these used 3.6 vCPU-hours."]}}